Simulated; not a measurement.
{"formula": "MgOs2O6", "space_group": "P4_2/mnm", "property": "relaxed structure and formation energy", "method": {"name": "r²SCAN", "program": "dft", "known_error": "On oxides and halides in our tests, it missed measured formation enthalpies by 0.07 eV per atom and volumes by 1% on average. Its competing phases and elements may have used any of our builds. Put on one zero, their energies agreed within 0.13 meV per atom in nine of ten, but about one magnetic run in fifty ended in another state."}, "notes": ["A learned potential took the relaxation's first steps, and DFT finished it. No distortion of lower symmetry was looked for, except any that an order of spins or orbitals brings, so the crystal may be unstable against one.", "The values with spin–orbit coupling rest on a further run, with no atom moved and the spins started along c. All the others leave it out.", "The hull is built from a list of measured and predicted phases of these elements, in the same method. Most of those were relaxed by a learned potential and then loosely by DFT, which in a few left the potential's cell as it was.", "In our tests the cohesive energies of 22 transition metals missed by 0.4 eV per atom on average, and a compound carries its elements' errors in proportion.", "A label such as O1 counts that element's sites, in the structure's order.", "The formation energy is relative to hcp Mg, hcp Os and O₂ molecules.", "Its two gaps alone don't show whether spin–orbit coupling has inverted the bands.", "With spin–orbit coupling a gap in r²SCAN is usually too narrow, unless the bands are inverted, so it needn't be nearer the real one than the gap without.", "The magnetic orders were compared without spin–orbit coupling, which is strong on Os, and can change which is lowest.", "r²SCAN can choose the wrong magnetic order, or give one to a crystal that really has none."], "caution": "Some of these results are doubtful; see the notes after them.", "structure": {"cell": {"a": 4.61, "c": 9.151}, "sites": [["Mg", "2a", 0, 0, 0], ["Os", "4e", 0, 0, 0.3294], ["O", "4f", 0.3181, 0.3181, 0], ["O", "8j", 0.2985, 0.2985, 0.3249]], "relaxed_in": "r²SCAN", "before_relaxation": {"source": "a guess, made by putting other elements into another crystal's structure, and relaxing or resizing it with learned potentials", "space_group": "P4_2/mnm", "cell": {"a": 4.591, "c": 9.143}, "sites": [["Mg", "2a", 0, 0, 0], ["Os", "4e", 0, 0, 0.3308], ["O", "4f", 0.3146, 0.3146, 0], ["O", "8j", 0.2943, 0.2943, 0.3238]]}}, "values": {"formation_energy_eV_per_atom": -1.58, "energy_above_hull_meV_per_atom": 0, "cohesive_energy_eV_per_atom": 5.47, "band_gap_eV": 0.36, "gap_is_direct": false, "least_direct_gap_eV": 0.41, "density_g_per_cm3": 8.55, "volume_Å3_per_atom": 10.8, "magnetic_order": "antiferromagnetic", "kind_of_order_is_decided_in_this_method": true, "net_moment_μB_per_formula_unit": 0.0, "formation_energy_with_spin_orbit_eV_per_atom": -1.584, "band_gap_with_spin_orbit_eV": 0.22, "dimensions_of_bonding": 3, "is_polar": false, "nearest_neighbours_Å": {"Os–O": 1.93, "Mg–O": 2.07}, "neighbours": {"Mg": "6 O at 2.07 Å [MgO₆ octahedron, angles 79 to 101°]", "Os": "6 O (2 at 1.93, 2 at 1.95 and 2 at 1.96 Å) [OsO₆ octahedron, angles 74 to 100°]", "O1": "2 Os at 1.96 Å and 1 Mg at 2.07 Å", "O2": "2 Os at 1.93 and 1.95 Å and 1 Mg at 2.07 Å"}, "shortest_distances_of_other_pairs_Å": {"Mg–Os": 3.01, "Os–Os": 3.12}, "lowest_mixture_of_other_formulas": [{"formula": "Os2O5", "space_group": "C2/c", "share_of_atoms": 0.778, "formation_energy_eV_per_atom": -1.088, "structure_is_from": "OQMD"}, {"formula": "MgO", "space_group": "Fm-3m", "share_of_atoms": 0.222, "formation_energy_eV_per_atom": -2.973, "structure_is_from": "the Materials Project"}], "energy_above_that_mixture_meV_per_atom": -74}, "notes_on_the_results": {"notes": ["Through its 6 O, Mg shares edges with 2 Os, and corners with 8 Os. Through its 6 O, Os shares edges with 1 Mg and 1 Os, and corners with 4 Mg and 4 Os (Os–O–Os 134°).", "Another structure of this formula, one from Alexandria in space group P321, lies 42 meV per atom above the crystal.", "The relaxed crystal is itself among the listed phases, one built by analogy with a form of MgRu₂O₆.", "The band gap is indirect, from a point near k = (0.39, 0.39, 0) to Γ. The least direct gap lies at A. Here k is in the reciprocal axes of the conventional cell.", "Without a U, the gap in r²SCAN of a compound with moments on an open d shell can be several times too narrow."]}, "run_times": {"relaxation_and_ground_state": ["The learned potential PET-MAD, first guess at the structure, which DFT may not use (18 atoms): 13 s on 4 vCPUs (AMD EPYC).", "r²SCAN single point, 12 runs (18 atoms): from 11 s (75 k-points, spin-polarised) to 74 s (150 k-points, spin-polarised, light settings) on 4 vCPUs, summing to 5.5 min.", "r²SCAN single point, 7 runs (spin-polarised, light settings): from 10 s (18 atoms, 150 k-points) to 31 s (36 atoms, 72 k-points) on 16 vCPUs, summing to 2.4 min.", "r²SCAN relaxation, 6 runs (18 atoms): from 10 s (192 k-points, 6 steps) to 23 s (192 k-points, spin-polarised, 6 steps) on 16 vCPUs (Intel Xeon), summing to 1.8 min.", "r²SCAN single point (18 atoms, 150 k-points, spin-polarised, light settings): 31 s on 16 vCPUs (Intel Xeon).", "r²SCAN single point with band energies, 2 runs (18 atoms, 192 k-points, spin-polarised): 17 s (bands at 19 k-points) and 31 s (bands at 73 k-points) on 16 vCPUs (Intel Xeon).", "r²SCAN single point with band energies (18 atoms, 64 k-points, bands at 11 k-points, spin-polarised): 36 s on 4 vCPUs (Intel Xeon).", "r²SCAN+SOC single point with band energies, 2 runs (18 atoms, 64 k-points): 22 s (bands at 11 k-points) and 26 s (with a search for the band edges over many further k-points) on 16 vCPUs (Intel Xeon).", "Together these used 2.1 vCPU-hours."]}}